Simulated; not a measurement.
{"formula": "SrZnAsO", "space_group": "P-3m1", "property": "infrared spectrum", "method": {"name": "r²SCAN, from the harmonic vibrations at Γ and the Born charges", "program": "dft", "known_error": "In our tests of r²SCAN on 200 measured infrared and Raman lines of 41 crystals, half of the frequencies were within 1.6% and nine in ten within 7%, soft ones worst, but no intensity was compared with a measurement."}, "notes": ["By symmetry, the optical modes are 4A1g + 4Eg, seen in Raman spectra alone; and 3A2u + 3Eu, seen in infrared spectra alone.", "Only a few kinds of bond are examined in naming a mode's motion, so it may also stretch others.", "The lines are at their harmonic, transverse frequencies. Stability away from Γ wasn't calculated. Intensities are areas, averaged over directions and for a mole of the formula as it's written. A relative one has the largest as 100, and is null where symmetry forbids the line. Brackets give the direction of the field that is absorbed. Only the main shares of the kinetic energy are given.", "The remaining notes are on the crystal's structure and ground state.", "The gap of an oxide of Zn, Cd, In or tetravalent Sn in r²SCAN is often half the real one."], "structure": {"cell": {"a": 4.259, "c": 10.001}, "sites": [["Sr", "2d", "1/3", "2/3", 0.1316], ["Zn", "2d", "1/3", "2/3", 0.6728], ["As", "2c", 0, 0, 0.3779], ["O", "2d", "1/3", "2/3", 0.8837]], "relaxed_in": "r²SCAN", "starting_structure": "a calculated one from the Alexandria database"}, "values": {"infrared_active_lines": 6, "strongest_line_cm-1": 349, "its_intensity_km_per_mol": 999, "total_intensity_km_per_mol": 2057, "highest_polar_longitudinal_frequency_cm-1": 491, "lines": [{"frequency_cm-1": 56, "symmetry": "Eg", "relative_intensity": null, "raman_active": true, "kinetic_energy": "As 51%, Zn 39%"}, {"frequency_cm-1": 98, "symmetry": "Eu (⊥ c)", "relative_intensity": 1, "raman_active": false, "kinetic_energy": "Sr 50%, As 31%"}, {"frequency_cm-1": 125, "symmetry": "Eg", "relative_intensity": null, "raman_active": true, "kinetic_energy": "Sr 80%"}, {"frequency_cm-1": 133, "symmetry": "A2u (∥ c)", "relative_intensity": 4, "raman_active": false, "kinetic_energy": "Sr 55%, As 40%"}, {"frequency_cm-1": 148, "symmetry": "A1g", "relative_intensity": null, "raman_active": true, "kinetic_energy": "Zn 94%", "motion": "shifts ZnO groups"}, {"frequency_cm-1": 171, "symmetry": "A2u (∥ c)", "relative_intensity": 2, "raman_active": false, "kinetic_energy": "Zn 68%, As 28%"}, {"frequency_cm-1": 177, "symmetry": "A1g", "relative_intensity": null, "raman_active": true, "kinetic_energy": "Sr 97%"}, {"frequency_cm-1": 212, "symmetry": "Eu (⊥ c)", "relative_intensity": 20, "raman_active": false, "kinetic_energy": "Zn 61%, As 38%", "motion": "stretches Zn–As"}, {"frequency_cm-1": 215, "symmetry": "Eg", "relative_intensity": null, "raman_active": true, "kinetic_energy": "Zn 60%, As 38%", "motion": "stretches Zn–As"}, {"frequency_cm-1": 269, "symmetry": "A1g", "relative_intensity": null, "raman_active": true, "kinetic_energy": "As 97%", "motion": "stretches As–As"}, {"frequency_cm-1": 330, "symmetry": "Eu (⊥ c)", "relative_intensity": 79, "raman_active": false, "kinetic_energy": "O 87%", "motion": "turns ZnO groups"}, {"frequency_cm-1": 333, "symmetry": "Eg", "relative_intensity": null, "raman_active": true, "kinetic_energy": "O 91%", "motion": "turns ZnO groups"}, {"frequency_cm-1": 349, "symmetry": "A2u (∥ c)", "relative_intensity": 100, "raman_active": false, "kinetic_energy": "O 93%", "motion": "stretches Zn–O"}, {"frequency_cm-1": 427, "symmetry": "A1g", "relative_intensity": null, "raman_active": true, "kinetic_energy": "O 96%", "motion": "stretches Zn–O"}]}, "ground_state": {"method": "r²SCAN", "program": "dft", "energy_above_hull_meV_per_atom": 23, "magnetic_order": "none"}, "notes_on_the_results": {"notes": ["The Born charges, as means over directions and each element's atoms, are 2.64 for Sr, 1.78 for Zn, −1.61 for As and −2.82 for O. A line's dipole needn't follow from the mean Born charges, since their principal values run from 1.31 to 2.02 for Zn, from −2.06 to −0.70 for As and from −3.87 to −2.29 for O."]}, "run_times": {"this_property": ["r²SCAN DFPT Γ-point phonons, permittivity and Born charges with their ground state (8 atoms, 243 k-points, further k-points of its own for the field's response): 1.9 min on 16 vCPUs (Intel Xeon)."]}}